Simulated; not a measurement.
{"formula": "CsBiZnSe3", "space_group": "P2_1/m", "property": "Bader charges", "method": {"name": "r²SCAN+rVV10, with Bader's analysis of the density", "program": "our DFT code", "known_error": "In our tests on over 100 crystals, our DFT code's and VASP's mean charges of an element differed by 0.01 e in the median, and by about 0.3 e at most, in perchlorates, where our DFT code's match a calculation with all the electrons."}, "notes": ["Sites are numbered by element in the order of the structure's list, and are given only where an element's atoms differ by 0.05 e or more.", "A Bader charge is not an oxidation state: in a salt it's usually smaller, and in an alloy it also counts how the atoms share the space.", "Our own script averages the atoms' charges, and gives any maximum of the density on a bond between two like atoms of a non-metal or metalloid to those atoms.", "The values leave out spin–orbit coupling.", "The remaining notes are on the crystal's structure and ground state.", "Without spin–orbit coupling, the gap in r²SCAN+rVV10 of a compound of Pb, Bi or Po can be far wider than the real one, as it is in PbTe and Bi₂Te₃.", "With spin–orbit coupling a gap in r²SCAN+rVV10 is usually too narrow, so it needn't be nearer the real one than the gap without."], "structure": {"cell": {"a": 9.798, "b": 4.187, "c": 10.028, "beta": 109.46}, "sites": [["Cs", "2e", 0.2043, 0.25, 0.2455], ["Bi", "2e", 0.6658, 0.25, 0.1297], ["Zn", "2e", 0.0827, 0.25, 0.6117], ["Se", "2e", 0.123, 0.25, 0.8652], ["Se", "2e", 0.5356, 0.25, 0.8385], ["Se", "2e", 0.8183, 0.25, 0.4637]], "relaxed_in": "r²SCAN+rVV10", "starting_structure": "a calculated one from the Alexandria database"}, "values": {"mean_charges_e": {"Cs": 0.8, "Bi": 1.18, "Zn": 0.78, "Se": -0.92}, "charges_of_unlike_sites_e": {"Se1": -0.92, "Se2": -0.88, "Se3": -0.96}, "mean_basin_volumes_Å3": {"Cs": 37.6, "Bi": 23.5, "Zn": 14.3, "Se": 36.4}}, "ground_state": {"method": "r²SCAN+rVV10", "program": "our DFT code", "energy_above_hull_meV_per_atom": 21, "magnetic_order": "none"}, "notes_on_the_results": {"notes": ["The basins leave out 5% of the cell, where the density is under 0.001 electrons per bohr³."]}, "run_times": {"this_property": ["Our DFT code, r²SCAN+rVV10 single point with Bader charges (12 atoms, 100 k-points): 19 s on 16 vCPUs (Intel Xeon)."]}}